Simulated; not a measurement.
{"formula": "HfTa(PO4)3", "space_group": "R3c", "property": "large polarons", "method": {"name": "r²SCAN, by Fröhlich's model and Feynman's solution of it, from the band masses, the Born charges and the vibrations at Γ", "program": "dft", "known_error": "In our tests on six simple semiconductors and halides, the electrons' coupling lay within 20% of the value that follows from measurements in five (listed by Devreese, arXiv:cond-mat/0004497) and was half of it in CuCl (whose measured phonon we took from memory), and holes, edges of d or f bands and compounds of Pb, Bi or Po weren't tested."}, "notes": ["Spin–orbit coupling is left out. Where an edge is made of the levels of Hf or Ta, other than s levels, it can change that carrier's mass severalfold, and the other values change with the mass.", "Masses are in electron masses, at the polar phonons' energy from each band edge, and α is the Fröhlich coupling. The model leaves out short-range forces, which can trap a carrier whatever its α.", "Here k is in the reciprocal vectors of the cell that is given.", "The remaining notes are on the crystal's structure and ground state.", "In a wide-gap oxide of Ti, V, Nb, Ta, Mo or W, the gap in r²SCAN is typically 0 to 15% below the measured edge of absorption, by our tests."], "values": {"electron_frohlich_coupling": 5.38, "electron_polaron_binding_meV": 477, "electron_polaron_mass_m_e": null, "hole_frohlich_coupling": 9.91, "hole_polaron_binding_meV": null, "hole_polaron_mass_m_e": null, "mean_longitudinal_polar_phonon_meV": 82}, "structure": {"cell": {"a": 8.774, "c": 22.51}, "sites": [["Hf", "6a", 0, 0, -0.0016], ["Ta", "6a", 0, 0, 0.215], ["P", "18b", 0.0564, 0.3805, 0.2745], ["O", "18b", 0.0225, 0.1966, 0.5534], ["O", "18b", 0.0445, 0.1999, 0.2649], ["O", "18b", 0.1447, 0.4601, 0.618], ["O", "18b", 0.1742, 0.4663, 0.3296]], "relaxed_in": "r²SCAN", "starting_structure": "a calculated one from the Materials Project"}, "ground_state": {"method": "r²SCAN", "program": "dft", "energy_above_hull_meV_per_atom": 0, "magnetic_order": "none"}, "notes_on_the_results": {"notes": ["ε∞ is 2.93 and ε₀ is 9.08, and 1/ε∞ − 1/ε₀, as a mean over directions, is 0.231. The longitudinal polar modes that screen most lie between 46 and 156 meV. One mean stands for them only roughly.", "Electrons, at the zone-boundary point k = (0, 0.5, 1): the conductivity mass is 3.5, and α uses ⟨√m⟩² = 3.0. Summed over the polar modes, α is 5.38, and with a mean phonon of 82 meV the length √(ħ/2mω) is 4.0 Å. The polaron is bound by 477 meV, and its mass is 25. With the band's anisotropy, the coupling adds to the polaron's mass, to first order, as α = 6.72 would in a round band. By direction and band, the masses run from about 1.5 to 14 or more, so one mass stands for them only roughly. The polaron's mass counts as no value, since at so strong a coupling it rises steeply with any error in α, and the carrier may trap itself. Many carriers would lie further from the edge than the band was followed, so the conductivity mass and the polaron's mass are rough.", "Holes, at a point near k = (0, 0.3, 0.6): the conductivity mass is 9.7, and α uses ⟨√m⟩² = 10. Summed over the polar modes, α is 9.91, and with a mean phonon of 82 meV the length √(ħ/2mω) is 2.1 Å. The polaron is bound by 1090 meV, and its mass is 1800. With the band's anisotropy, the coupling adds to the polaron's mass, to first order, as α = 12.71 would in a round band. By direction and band, the masses run from about 3.8 to 77 or more, so one mass stands for them only roughly. The polaron's binding and mass count as no value, since so strongly coupled a carrier may well trap itself and hop, which a large polaron's model doesn't describe.", "Each band within 0.12 eV of an edge is calculated out to 0.4 Å⁻¹ from it, and interpolated smoothly between the calculated directions. The conductivity mass is from the carriers' mean squared speed in those bands, by Boltzmann's weights. Their kT is set to two fifths of the phonons' energy, so that a parabolic band's current would be carried at that energy.", "For the coupling and the range of masses, a band is taken as a parabola in each direction, which understates α and the polaron's mass where it flattens further out. Where it doesn't reach the phonons' energy, the parabola is fitted where it comes nearest to that, and is rough. In the coupling, a split-off band counts by its Boltzmann factor at 300 K, or is left out if it's over 0.04 eV away and flat in some direction. A polaron's mass is the conductivity mass times the factor that Feynman's whole solution gives for the ellipsoid that best fits its band."]}, "run_times": {"this_property": ["r²SCAN DFPT Γ-point phonons, permittivity and Born charges with their ground state (34 atoms, 25 k-points, further k-points of its own for the field's response): 81 s on 16 vCPUs (AMD EPYC).", "r²SCAN single point with band energies, 2 runs (34 atoms, 25 k-points): 44 s (bands at 98 k-points) and 2.9 min (bands at 196 k-points) on 16 vCPUs.", "Together these used 80 vCPU-minutes."]}}